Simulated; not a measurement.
{"formula": "MgGa2TiO6", "space_group": "R3", "property": "band gap", "method": {"name": "HSE06, without phonons or spin–orbit coupling, but for the values that name the coupling", "program": "dft"}, "notes": ["HSE06's band edges were sought on its k-mesh, at points where the ground state's bands lie at or near their edges, and where its own levels pointed to a narrower gap. So a place that symmetry doesn't fix is usually taken from those bands, and is only rough.", "Coordinates of k are in the reciprocal axes of the conventional cell."], "values": {"band_gap_eV": 5.09, "gap_type": "indirect", "valence_top_at": "near k = (0, 0, 0.62)", "conduction_bottom_at": "zone-boundary point k = (0.5, 0, 0.5)", "least_direct_gap_eV": 5.2, "least_direct_gap_at": "near k = (0, 0, 0.62)", "band_gap_with_spin_orbit_eV": 5.08}, "structure": {"cell": {"a": 5.025, "c": 13.615}, "sites": [["Mg", "3a", 0, 0, 0], ["Ga", "3a", 0, 0, 0.2144], ["Ga", "3a", 0, 0, 0.7078], ["Ti", "3a", 0, 0, 0.5004], ["O", "9b", 0.002, 0.315, 0.1079], ["O", "9b", 0.0445, 0.6803, 0.2713]], "relaxed_in": "r²SCAN", "starting_structure": "a calculated one from the Alexandria database"}, "ground_state": {"method": "r²SCAN", "program": "dft", "energy_above_hull_meV_per_atom": 55, "band_gap_eV": 3.79, "magnetic_order": "none"}, "notes_on_the_results": {"notes": ["The gap with spin–orbit coupling is HSE06's, less the 0.01 eV that the coupling takes from the gap in r²SCAN on this structure."], "on_the_method": {"known_error": "In our tests on 35 oxides of early transition metals to which it gave over 4 eV, HSE06's gap was always wider than the measured one, mostly an edge of absorption, by 1.0 eV on average."}}, "run_times": {"this_property": ["HSE06 single point with band energies (10 atoms, 4×4×4 k-mesh, bands at 3 k-points): 16 s on 16 vCPUs (AMD EPYC).", "r²SCAN+SOC single point with band energies (10 atoms, 98 k-points, with a search for the band edges over many further k-points): 15 s on 16 vCPUs (AMD EPYC).", "Together these used 8.3 vCPU-minutes.", "Of these, the runs added for a study of the band edges with spin–orbit coupling (methods run: r²SCAN+SOC) used 4.0 vCPU-minutes.", "A calculation may also rest on runs that weren't added for it."]}}